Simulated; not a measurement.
{"formula": "YMo6Te8", "space_group": "R-3", "property": "relaxed structure and formation energy", "method": {"name": "r²SCAN+rVV10", "program": "dft"}, "notes": ["A learned potential took the relaxation's first steps, and DFT finished it. No distortion of lower symmetry was looked for, except any that an order of spins or orbitals brings, so the crystal may be unstable against one.", "The values with spin–orbit coupling rest on a further run, with no atom moved. All the others leave it out.", "The hull is built from a list of measured and predicted phases of these elements, in the same method. Most of those were relaxed by a learned potential and then loosely by DFT, which in a few left the potential's cell as it was.", "In our tests the cohesive energies of 22 transition metals missed by 0.4 eV per atom on average, and a compound carries its elements' errors in proportion.", "The states at the Fermi level are averaged over about 0.1 eV.", "A label such as Te1 counts that element's sites, in the structure's order.", "Our list of phases has no other structure of this formula, so none was compared."], "structure": {"cell": {"a": 10.045, "c": 12.57}, "sites": [["Y", "3a", 0, 0, 0], ["Mo", "18f", 0.0135, 0.161, 0.4111], ["Te", "6c", 0, 0, 0.2363], ["Te", "18f", 0.0075, 0.6368, 0.749]], "relaxed_in": "r²SCAN+rVV10", "before_relaxation": {"source": "a guess, made by putting other elements into another crystal's structure, and relaxing or resizing it with learned potentials", "space_group": "R-3", "cell": {"a": 10.116, "c": 12.7}, "sites": [["Y", "3a", 0, 0, 0], ["Mo", "18f", 0.0142, 0.1604, 0.4122], ["Te", "6c", 0, 0, 0.2381], ["Te", "18f", 0.006, 0.6345, 0.7483]]}}, "values": {"formation_energy_eV_per_atom": -0.457, "energy_above_hull_meV_per_atom": 45, "cohesive_energy_eV_per_atom": 4.48, "band_gap_eV": 0.0, "states_at_fermi_level_per_eV_per_atom": 0.55, "unenhanced_sommerfeld_coefficient_mJ_per_K2_per_mol_of_atoms": 1.3, "density_g_per_cm3": 7.64, "volume_Å3_per_atom": 24.41, "magnetic_order": "none", "formation_energy_with_spin_orbit_eV_per_atom": -0.45, "band_gap_with_spin_orbit_eV": 0.0, "states_at_fermi_level_with_spin_orbit_per_eV_per_atom": 0.5, "dimensions_of_bonding": 3, "is_polar": false, "nearest_neighbours_Å": {"Mo–Mo": 2.69, "Mo–Te": 2.69, "Y–Te": 2.97}, "neighbours": {"Y": "8 Te (2 at 2.97 and 6 at 3.30 Å) [YTe₈ cube]", "Mo": "4 Mo (2 at 2.69 and 2 at 2.72 Å) and 5 Te at 2.69 to 2.94 Å", "Te1": "3 Mo at 2.69 Å and 1 Y at 2.97 Å", "Te2": "4 Mo at 2.76 to 2.94 Å and 1 Y at 3.30 Å"}, "lowest_mixture_of_other_formulas": [{"formula": "Mo3Te4", "space_group": "R-3", "share_of_atoms": 0.758, "formation_energy_eV_per_atom": -0.291, "structure_is_from": "the Materials Project"}, {"formula": "Y2Te3", "space_group": "Fddd", "share_of_atoms": 0.167, "formation_energy_eV_per_atom": -1.685, "structure_is_from": "the Materials Project"}, {"formula": "Mo", "share_of_atoms": 0.075}], "energy_above_that_mixture_meV_per_atom": 45}, "notes_on_the_results": {"notes": ["Through its 8 Te, Y shares edges with 6 Mo, and corners with 18 Mo. Through its 5 Te, Mo shares edges with 1 Y and 5 Mo, and corners with 3 Y and 4 Mo (Mo–Te–Mo 122 to 133°).", "The formation energy is relative to hcp Y (ferromagnetic in r²SCAN+rVV10, unlike the real metal; the moments lower that metal by about 40 meV per Y atom), bcc Mo and trigonal Te.", "The relaxed crystal is itself among the listed phases, one built by analogy with a form of YMo₆S₈.", "No lower state came from starting with parallel spins.", "Its Fermi level lies about 0.2 eV below a gap of about 0.5 eV, with 1 hole between them for every 15 atoms."], "on_the_method": {"known_error": "On compounds with a large volume per atom in our tests, it missed measured formation enthalpies by 0.06 eV per atom and volumes by 1.7% on average. Its competing phases and elements may have used any of our builds. Put on one zero, their energies agreed within 0.13 meV per atom in nine of ten, but about one magnetic run in fifty ended in another state."}}, "run_times": {"relaxation_and_ground_state": ["The learned potential PET-MAD, first guess at the structure, which DFT may not use (15 atoms): 13 s on 4 vCPUs (AMD EPYC).", "r²SCAN+rVV10 single point (15 atoms, 32 k-points, spin-polarised): 43 s on 4 vCPUs (Intel Xeon).", "r²SCAN+rVV10 single point, 4 runs (15 atoms): from 4 s (108 k-points, light settings) to 20 s (250 k-points) on 16 vCPUs, summing to 49 s.", "r²SCAN+rVV10 relaxation (15 atoms, 108 k-points, 6 steps): 26 s on 16 vCPUs (Intel Xeon).", "r²SCAN+rVV10 single point with band energies (15 atoms, 128 k-points, bands at 112 k-points): 27 s on 16 vCPUs (Intel Xeon).", "r²SCAN+rVV10 single point with density of states (15 atoms, 54 k-points, 432-point k-mesh for the density of states): 13 s on 16 vCPUs (AMD EPYC).", "r²SCAN+rVV10+SOC single point with density of states (15 atoms, 54 k-points, 432-point k-mesh for the density of states): 65 s on 16 vCPUs (Intel Xeon).", "Together these used 52 vCPU-minutes."]}}